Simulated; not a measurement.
{"formula": "CoZn", "space_group": "Pmma", "property": "optical response and colour of a metal", "method": {"name": "r²SCAN", "program": "dft", "known_error": "In our tests on 21 metals, its reflectance near 633 nm missed the measured one by 4 percentage points in the median, but by 19 to 28 in copper, TiN and AuAl₂, and in an earlier test by 38 in VN."}, "notes": ["The spectrum is that of independent particles, without local fields or spin–orbit coupling. The free electrons' damping isn't calculated, but taken as 0.1 eV. The transitions between bands are smeared by 0.1 eV, and their lifetimes, which would smooth peaks and dips, are left out.", "A reflectance is a flat surface's at normal incidence, and the colour is that of its mirror reflection in daylight. They and ε are means over polarisations. The film is free-standing and has that mean ε, and the sunlight is AM1.5G. The sphere is far smaller than the wavelength, and a value for a range is a mean over photon energy.", "These are the figures of the magnetic order that is given, and can change much with that order. The plasma energy and colour can be far off if the moments are false.", "The lowest plasmon is taken as the first energy at which ε₁ rises through zero with an ε₂ under 2, or under 5 if that zero is sharp. The strongest peak of energy loss can lie far higher. Over 8 eV ε₁ often grazes zero, so the plasmon can be many eV wide, and another zero could have counted. Its energy hasn't been tested against measurement.", "The remaining notes are on the crystal's structure and ground state.", "r²SCAN puts the magnetic metals Cr, Fe and Co too low in energy beside many of their compounds, so one that has been made can seem unstable, most of all where that element is among its competing phases.", "r²SCAN can give a metal moments that are too large, or that the real one lacks, and can choose the wrong order."], "caution": "The crystal's structure or ground state is in some doubt; see the notes after the results.", "values": {"unscreened_plasma_energy_of_free_electrons_eV": 3.68, "least_unscreened_plasma_energy_over_polarisations_eV": 3.42, "polarisation_of_plasmon_and_onset": "along a", "lowest_plasmon_eV": 13.73, "interband_onset_eV": null, "reflectance_percent": {"450 nm": 53, "550 nm": 58, "633 nm": 62, "650 nm": 62}, "permittivity_at_633_nm": {"ε1": -6.1, "ε2": 20}, "interband_ε2": {"0.5 eV": 64, "0.75 eV": 56, "1 eV": 50, "1.25 eV": 45, "1.5 eV": 33, "2 eV": 20, "3 eV": 13, "5 eV": 9.8}, "plasmonic_quality_−ε1/ε2_at_633_nm": 0.3, "colour_CIELAB": {"L*": 81, "a*": 1, "b*": 5, "C*": 5}, "sunlight_absorbed_by_an_opaque_piece_percent": 38, "daylight_through_a_10_nm_film_percent": 24, "width_of_hyperbolic_range_eV": 0.0, "absorption_of_a_small_sphere_in_water_um2_per_um3": {"400 to 700 nm": 16, "700 to 1350 nm": 3.9}, "mean_interband_ε2_from_800_to_2500_nm": 49}, "structure": {"cell": {"a": 4.205, "b": 2.514, "c": 4.544}, "sites": [["Co", "2e", 0.25, 0, 0.1442], ["Zn", "2f", 0.25, 0.5, 0.6568]], "relaxed_in": "r²SCAN", "starting_structure": "a calculated one from the Open Quantum Materials Database"}, "ground_state": {"method": "r²SCAN", "program": "dft", "energy_above_hull_meV_per_atom": 89, "magnetic_order": "antiferromagnetic"}, "notes_on_the_results": {"notes": ["The free electrons' plasma energy is 3.68 eV (4.1 along a, 3.5 along b and 3.4 along c). The plasmon is given for light polarised along a, where the crystal conducts best. That polarisation's ε₁ first rises through zero at 3.85 eV, but with an ε₂ of 7.7 that is too damped to count as a plasmon. The lowest zero that is sharp, or has little loss, is the plasmon at 13.73 eV.", "For light polarised along a, the ε₂ of the transitions between bands is already over 1 at 0.3 eV, the lowest energy that is looked at, so no onset is given. A clear window, in which it stays under 1 just above the plasmon, is looked for only where the plasmon lies under 5 eV.", "At 633 nm, by axis, ε is −8.0 + 18i along a, 3.4 + 23i along b and −14 + 20i along c. Depending on the polarisation, it reflects 62% along a, 54% along b and 69% along c, a contrast of 15 points.", "The absorption of a small sphere of it in water has no strong, clear peak between 0.5 and 5 eV, but rises to 52 μm² per μm³ by 5 eV. The sphere's plasmon needs ε₁ near −3.5 and a small ε₂.", "From 0.56 eV to 2.28 eV, ε₁ is negative for one polarisation and positive for another, and that is the widest of several such stretches. But to count as hyperbolic it has to be larger in size than ε₂ in both, and no such range is 0.05 eV wide. Within that stretch it comes nearest at 1.64 eV, where ε is −12 + 25i along a, 6.1 + 24i along b and −26 + 31i along c.", "The remaining notes are on the crystal's structure and ground state.", "Another structure of this formula, one from Alexandria in space group P4/nmm, lies 28 meV per atom below the crystal."]}, "run_times": {"this_property": ["r²SCAN single point with independent-particle optics (8 atoms, 936 k-points, 468-point k-mesh for the optics, 111 bands, k·p interpolation between the k-points, spin-polarised): 1.8 min on 16 vCPUs (Intel Xeon)."]}}